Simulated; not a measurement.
{"formula": "Sr2Cu4AuAs3", "space_group": "P-4m2", "property": "band gap", "method": {"name": "HSE06, without phonons or spin–orbit coupling, but for the values that name the coupling", "program": "dft", "known_error": "In our tests HSE06 closed several narrow gaps, of up to 0.3 eV, and an optical one of 0.75 eV. A zero can also be false where the real crystal has a lower symmetry."}, "structure": {"cell": {"a": 4.312, "c": 10.117}, "sites": [["Sr", "2g", 0, 0.5, 0.2443], ["Cu", "1a", 0, 0, 0], ["Cu", "1b", 0.5, 0.5, 0], ["Cu", "2g", 0, 0.5, 0.6327], ["Au", "1c", 0.5, 0.5, 0.5], ["As", "1d", 0, 0, 0.5], ["As", "2g", 0, 0.5, 0.8692]], "relaxed_in": "r²SCAN", "starting_structure": "a calculated one from the Alexandria database"}, "values": {"band_gap_eV": 0.0, "band_gap_with_spin_orbit_eV": 0.0}, "ground_state": {"method": "r²SCAN", "program": "dft", "energy_above_hull_meV_per_atom": 51, "band_gap_eV": 0.0, "band_gap_with_spin_orbit_eV": 0.0, "magnetic_order": "none"}, "notes_on_the_results": {"notes": ["When HSE06 is made self-consistent with spin–orbit coupling, there is still no gap."]}, "run_times": {"this_property": ["HSE06 single point with band energies (10 atoms, 147 k-points, bands at 8 k-points): 55 s on 16 vCPUs (AMD EPYC).", "r²SCAN+SOC single point with band energies (10 atoms, 144 k-points, with a search for the band edges over many further k-points): 24 s on 16 vCPUs (AMD EPYC).", "HSE06+SOC single point with band energies (10 atoms, 147 k-points, bands at 3 k-points): 4.0 min on 32 vCPUs (AMD EPYC).", "Together these used 2.5 vCPU-hours."]}}